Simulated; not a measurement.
{"formula": "Y3BiO6", "space_group": "Cmc2_1", "property": "Seebeck coefficient against doping and temperature", "of": {"carriers": "holes"}, "method": {"name": "Boltzmann equation at a constant relaxation time, on r²SCAN's bands with spin–orbit coupling", "program": "The DFT code and BoltzTraP2 26.3.1", "known_error": "In our only tests with gaps over 1 eV in r²SCAN, on three oxides and TiCoSb, whose gaps reach 2.2 eV, it fell short of all 14 measured coefficients, typically by a third."}, "notes": ["BoltzTraP2 interpolated the bands from 81 k-points that symmetry leaves distinct, and misses further points near the edges by about 1 meV.", "Each mass is that of one parabolic band with as many holes and the same conductivity or Seebeck coefficient.", "The values without an axis are for grains of all orientations side by side.", "While one sign of carrier conducts, the coefficient depends on how the relaxation time changes with energy, and not on its length. The second set of values has scattering in proportion to the density of states, which in doped crystals missed measurements by more, nearly always falling short, and sometimes had the wrong sign.", "The highest power factor is sought among the dopings of 10¹⁷ to 10²¹ per cm³ that give the coefficient the carriers' own sign, and leave the Fermi level within 0.5 eV of the gap.", "Doping only moves the Fermi level in the static crystal's bands, which is crude at 10²¹ per cm³. Phonon drag and polarons are left out, and whether the crystal can be so doped or so heated isn't calculated.", "The remaining notes are on the crystal's structure and ground state.", "With spin–orbit coupling a gap in r²SCAN is usually too narrow, so it needn't be nearer the real one than the gap without."], "caution": "Some of these results are doubtful; see the notes after them.", "structure": {"cell": {"a": 8.876, "b": 11.233, "c": 5.795}, "sites": [["Y", "4a", 0, 0.0999, 0], ["Y", "8b", 0.1956, 0.3942, 0.0501], ["Bi", "4a", 0, 0.3213, 0.5672], ["O", "4a", 0, 0.2788, 0.165], ["O", "4a", 0, 0.4783, 0.8132], ["O", "8b", 0.1629, 0.0196, 0.2705], ["O", "8b", 0.1678, 0.2321, 0.7713]], "relaxed_in": "r²SCAN", "starting_structure": "a calculated one from the Alexandria database"}, "values": {"net_doping_per_cm3": [1e+18, 1e+19, 1e+20, 1e+21], "seebeck_coefficient_microvolt_per_K": {"300 K": [559, 362, 180, 62], "600 K": [670, 472, 278, 113], "900 K": [724, 526, 330, 145]}, "seebeck_coefficient_with_scattering_by_density_of_states_microvolt_per_K": {"300 K": [488, 291, 109, -11], "600 K": [592, 394, 201, 51], "900 K": [660, 462, 267, 100]}, "seebeck_coefficient_by_axis_microvolt_per_K": {"a": {"300 K": [550, 353, 168, 30], "600 K": [639, 441, 246, 64], "900 K": [682, 483, 286, 89]}, "b": {"300 K": [555, 358, 173, 34], "600 K": [645, 447, 252, 70], "900 K": [689, 491, 293, 100]}, "c": {"300 K": [563, 366, 186, 75], "600 K": [684, 486, 293, 131], "900 K": [740, 542, 346, 161]}}, "conductivity_over_relaxation_time_1e18_per_ohm_m_s": {"300 K": [0.015, 0.15, 1.4, 7.5], "600 K": [0.0093, 0.093, 0.88, 6.1], "900 K": [0.0066, 0.065, 0.63, 5.0]}, "conductivity_over_relaxation_time_by_axis_1e18_per_ohm_m_s": {"a": {"300 K": [0.0073, 0.072, 0.64, 2.7], "600 K": [0.0038, 0.038, 0.35, 1.9], "900 K": [0.0022, 0.022, 0.21, 1.4]}, "b": {"300 K": [0.011, 0.11, 0.95, 4.4], "600 K": [0.0058, 0.058, 0.54, 3.1], "900 K": [0.0035, 0.035, 0.34, 2.3]}, "c": {"300 K": [0.028, 0.28, 2.6, 15], "600 K": [0.018, 0.18, 1.8, 13], "900 K": [0.014, 0.14, 1.4, 11]}}, "undoped_seebeck_coefficient_microvolt_per_K": {"900 K": -556}, "undoped_seebeck_coefficient_with_scattering_by_density_of_states_microvolt_per_K": {"900 K": -807}, "undoped_seebeck_coefficient_by_axis_microvolt_per_K": {"a": {"900 K": -955}, "b": {"900 K": -804}, "c": {"900 K": 67}}, "undoped_conductivity_over_relaxation_time_1e18_per_ohm_m_s": {"900 K": 7.9e-05}, "undoped_conductivity_over_relaxation_time_by_axis_1e18_per_ohm_m_s": {"a": {"900 K": 8.3e-05}, "b": {"900 K": 7.2e-05}, "c": {"900 K": 8.2e-05}}, "undoped_carriers_of_each_sign_per_cm3": {"900 K": 3100000000000000.0}, "fermi_level_below_the_valence_band_top_eV": {"300 K": [-0.11, -0.05, 0.02, 0.14], "600 K": [-0.29, -0.17, -0.04, 0.11], "900 K": [-0.49, -0.31, -0.13, 0.07]}, "conductivity_mass_in_electron_masses": {"300 K": [1.8, 1.9, 2.0, 3.8], "600 K": [3.0, 3.0, 3.2, 4.6], "900 K": [4.3, 4.3, 4.4, 5.6]}, "seebeck_mass_in_electron_masses": {"300 K": [1.7, 1.7, 1.7, 2.1], "600 K": [2.0, 2.0, 2.0, 2.1], "900 K": [2.0, 2.0, 2.0, 1.9]}, "highest_power_factor_over_relaxation_time_1e10_W_per_m_K2_s": {"300 K": 4.6, "600 K": 9.1, "900 K": 11}, "doping_at_that_power_factor_per_cm3": {"300 K": 2e+20, "600 K": 4e+20, "900 K": 6e+20}, "seebeck_coefficient_at_that_power_factor_microvolt_per_K": {"300 K": 149, "600 K": 171, "900 K": 183}, "gap_of_these_bands_eV": 1.8}, "ground_state": {"method": "r²SCAN", "program": "dft", "energy_above_hull_meV_per_atom": 96, "magnetic_order": "none"}, "notes_on_the_results": {"notes": ["The bands have a gap of 1.80 eV, against a gap of 2.14 eV without spin–orbit coupling.", "Within 0.3 eV of their top, the valence bands have maxima at Γ (one valley).", "The undoped values hang on the gap, and the coefficient above all on the assumption that electrons and holes have the same relaxation time. At 900 K they hold only for a perfect crystal, since a real one's defects can outnumber so few carriers. At 900 K the coefficient can be tens of μV/K off, since the sums count no state over 18 kT from the Fermi level. At 300 and 600 K the gap is too wide for the sums to give them.", "The remaining notes are on the crystal's structure and ground state.", "Without spin–orbit coupling, a wide gap in r²SCAN of an oxide of Bi is typically within about 10% of the measured edge of absorption."]}, "run_times": {"this_property": ["r²SCAN+SOC single point with band energies, 3 runs (20 atoms, 36 k-points): from 26 s (bands at 62 k-points) to 64 s (bands at 36 k-points) on 16 vCPUs, summing to 2.1 min.", "BoltzTraP2, band interpolation and Boltzmann transport (20 atoms, 10 bands, 81 irreducible k-points): 5 s on 4 vCPUs (AMD EPYC).", "BoltzTraP2, band interpolation and search for valleys (20 atoms, 10 bands, 81 irreducible k-points): 2 s on 4 vCPUs (AMD EPYC).", "Together these used 34 vCPU-minutes."]}}